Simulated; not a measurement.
{"formula": "Y4ScSe7", "space_group": "Cm", "property": "Bader charges", "method": {"name": "r²SCAN+rVV10, with Bader's analysis of the density", "program": "our DFT code", "known_error": "In our tests on over 100 crystals, our DFT code's and VASP's mean charges of an element differed by 0.01 e in the median, and by about 0.3 e at most, in perchlorates, where our DFT code's match a calculation with all the electrons."}, "notes": ["Sites are numbered by element in the order of the structure's list, and are given only where an element's atoms differ by 0.05 e or more.", "A Bader charge is not an oxidation state: in a salt it's usually smaller, and in an alloy it also counts how the atoms share the space.", "Our own script averages the atoms' charges, and gives any maximum of the density on a bond between two like atoms of a non-metal or metalloid to those atoms.", "Electrons between the atoms, as in an electride, count as an atom's unless the density has a maximum there."], "structure": {"cell": {"a": 13.113, "b": 3.918, "c": 12, "beta": 104.72}, "sites": [["Y", "2a", 0, 0, 0], ["Y", "2a", 0.1138, 0, 0.4315], ["Y", "2a", 0.3021, 0, 0.1941], ["Y", "2a", 0.6988, 0, 0.8062], ["Sc", "2a", 0.8895, 0, 0.5794], ["Se", "2a", 0.0356, 0, 0.7804], ["Se", "2a", 0.269, 0, 0.6491], ["Se", "2a", 0.3388, 0, 0.9502], ["Se", "2a", 0.4975, 0, 0.5093], ["Se", "2a", 0.6605, 0, 0.0536], ["Se", "2a", 0.7465, 0, 0.3621], ["Se", "2a", 0.964, 0, 0.2192]], "relaxed_in": "r²SCAN+rVV10", "starting_structure": "a calculated one from the Alexandria database"}, "values": {"mean_charges_e": {"Y": 1.92, "Sc": 1.74, "Se": -1.35}, "charges_of_unlike_sites_e": {"Y1": 1.9, "Y2": 1.89, "Y3": 1.95, "Y4": 1.95, "Se1": -1.3, "Se2": -1.36, "Se3": -1.35, "Se4": -1.36, "Se5": -1.36, "Se6": -1.37, "Se7": -1.32}, "mean_basin_volumes_Å3": {"Y": 15.3, "Sc": 11.2, "Se": 32.2}}, "ground_state": {"method": "r²SCAN+rVV10", "program": "our DFT code", "energy_above_hull_meV_per_atom": 7, "magnetic_order": "none"}, "notes_on_the_results": {"notes": ["The remaining notes are on the crystal's structure and ground state.", "The ground state's Fermi level lies about 1.0 eV above a gap of about 0.8 eV, with 1 electron between them for every 12 atoms."]}, "run_times": {"this_property": ["Our DFT code, r²SCAN+rVV10 single point with Bader charges (12 atoms, 400 k-points): 39 s on 16 vCPUs (AMD EPYC)."]}}